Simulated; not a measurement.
{"formula": "PrIrIn5", "space_group": "P4/mmm", "property": "orbital make-up of the electronic states", "method": {"name": "r²SCAN, with Löwdin's projections of the states", "program": "our DFT code", "known_error": "In our tests on 61 crystals, our DFT code and VASP agreed within 0.05 eV on a centre and 1 point on a share nine times in ten, but another choice of orbitals often changes a share by 10 to 60% of itself, and typically moves a centre by 0.1 eV, or by 0.3 for an early metal's d and 0.7 for a metal's p."}, "notes": ["Our DFT code projects the states on free atoms' orbitals, made orthogonal by Löwdin's method, and our own script averages over energy, so counts and shares are approximate.", "A shell's centre is the mean energy of the middle 80% of its filled states, over all its element's atoms, and its marks are the means around their 10% and 90% points. Its count includes its share of the bonds, so a formally empty shell has one too.", "Energies are from the Fermi level, and states are counted down to −12 eV, or −17 for Pr 5d, In 5s and In 5p. A shell may have gaps between its marks, so its centre is a mean and needn't be a level. Weight in a distant band can pull a mark far out, and the centre too.", "Densities of states are of both spins, and are converged to about 5%, except beside narrow peaks and in dips. Those at the Fermi level are averaged over about 0.1 eV, so beside a steep edge they take in its tail.", "The rest of the states lies in shells that aren't named, such as most elements' outer s, or in no orbital, as between the atoms. Most metals' empty p shells aren't projected on, so their neighbours' counts and shares take in part of that weight.", "The d shell of Pr is wide enough to take in part of the neighbours' states, so its weight in the filled states and at the Fermi level can be too high.", "These states are calculated without spin–orbit coupling, which would split In 5p and Ir 5d.", "The remaining notes are on the crystal's structure and ground state.", "Pr is calculated as trivalent, with its 4f electrons held in the core, so their moment and levels are left out. Its PAW file is pslibrary's, regenerated with an added f projector that was set by agreement with VASP.", "The ground state's values with spin–orbit coupling are our DFT code's without it, plus the changes that VASP finds in r²SCAN, since our DFT code can't add it with our PAW files that hold 4f electrons in the core."], "structure": {"cell": {"a": 4.684, "c": 7.581}, "sites": [["Pr", "1a", 0, 0, 0], ["Ir", "1b", 0, 0, 0.5], ["In", "1c", 0.5, 0.5, 0], ["In", "4i", 0, 0.5, 0.3058]], "relaxed_in": "r²SCAN", "starting_structure": "a calculated one from the Materials Project"}, "values": {"filled_shells": {"Pr 5d": {"electrons_per_atom": 2.6, "centre_eV": -2.45, "lower_mark_eV": -6.1, "upper_mark_eV": -0.6}, "Ir 5d": {"electrons_per_atom": 8.2, "centre_eV": -2.69, "lower_mark_eV": -4.5, "upper_mark_eV": -1.3}, "In 5s": {"electrons_per_atom": 1.1, "centre_eV": -5.86, "lower_mark_eV": -8.6, "upper_mark_eV": -2.6}, "In 5p": {"electrons_per_atom": 1.9, "centre_eV": -3.31, "lower_mark_eV": -7.3, "upper_mark_eV": -0.9}}, "states_at_the_fermi_level_per_eV_per_atom": 0.27, "mean_states_per_eV_per_atom_in_ranges_from_the_fermi_level": {"−1.5 to 0 eV": 0.43, "−0.3 to 0 eV": 0.28, "0 to 0.3 eV": 0.28, "0 to 1.5 eV": 0.38}, "shares_at_the_fermi_level_percent": {"In 5p": 49, "Pr 5d": 19, "Ir 5d": 16, "In 5s": 12, "the rest": 4}, "states_at_the_fermi_level_per_eV_per_atom_of_its_element": {"Pr 5d": 0.37, "Ir 5d": 0.3, "In 5s": 0.045, "In 5p": 0.19}}, "ground_state": {"method": "r²SCAN", "program": "our DFT code", "energy_above_hull_meV_per_atom": 0, "magnetic_order_without_4f_moments": "none"}, "notes_on_the_results": {"notes": ["Within 1.5 eV of the Fermi level the density of states, per eV and atom and averaged over about 0.1 eV, is highest (0.85) at the lower end of that range. Within 1.5 eV of the Fermi level it is lowest (0.26) at +0.05 eV."]}, "run_times": {"this_property": ["Our DFT code, r²SCAN single point with density of states (7 atoms, 320 k-points, 1,764-point k-mesh for the density of states): 39 s on 4 vCPUs (AMD EPYC)."]}}